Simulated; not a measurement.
{"formula": "CuPO4", "space_group": "C2/c", "property": "relaxed structure and formation energy", "method": {"name": "r²SCAN", "program": "dft", "known_error": "On oxides and halides in our tests, it missed measured formation enthalpies by 0.07 eV per atom and volumes by 1% on average. Its competing phases and elements may have used any of our builds. Put on one zero, their energies agreed within 0.13 meV per atom in nine of ten, but about one magnetic run in fifty ended in another state."}, "notes": ["A learned potential took the relaxation's first steps, and DFT finished it. No distortion of lower symmetry was looked for, except any that an order of spins or orbitals brings, so the crystal may be unstable against one.", "The hull is built from a list of measured and predicted phases of these elements, in the same method. Most of those were relaxed by a learned potential and then loosely by DFT, which in a few left the potential's cell as it was.", "In our tests the cohesive energies of 22 transition metals missed by 0.4 eV per atom on average, and a compound carries its elements' errors in proportion.", "A label such as O1 counts that element's sites, in the structure's order.", "The formation energy is relative to fcc Cu, black P (measured enthalpies usually start from red P or else from white P, which lies higher) and O₂ molecules.", "In our tests on oxides and fluorides of Cu or Ag that is beyond divalent, the gap in r²SCAN was typically 45 to 65% narrower than HSE06's, which may itself be too wide."], "values": {"formation_energy_eV_per_atom": -1.589, "energy_above_hull_meV_per_atom": 73, "cohesive_energy_eV_per_atom": 4.7, "band_gap_eV": 0.95, "gap_is_direct": true, "least_direct_gap_eV": 0.95, "density_g_per_cm3": 3.54, "volume_Å3_per_atom": 12.41, "magnetic_order": "none", "dimensions_of_bonding": 3, "is_polar": false, "nearest_neighbours_Å": {"P–O": 1.54, "Cu–O": 1.82}, "neighbours": {"Cu": "4 O (2 at 1.82 and 2 at 1.83 Å) [CuO₄ square]", "P": "4 O (2 at 1.54 and 2 at 1.55 Å)", "O1": "1 P at 1.55 Å and 1 Cu at 1.82 Å (P–O–Cu 120°)", "O2": "1 P at 1.54 Å and 1 Cu at 1.83 Å (P–O–Cu 128°)"}, "lowest_mixture_of_other_formulas": [{"formula": "Cu2P2O7", "space_group": "C2/c", "share_of_atoms": 0.917, "formation_energy_eV_per_atom": -1.811, "structure_is_from": "the Materials Project"}, {"formula": "O2", "space_group": "C2/m", "share_of_atoms": 0.083, "formation_energy_eV_per_atom": -0.028, "structure_is_from": "the Materials Project"}], "energy_above_that_mixture_meV_per_atom": 73}, "structure": {"cell": {"a": 7.458, "b": 5.687, "c": 7.092, "beta": 98.12}, "sites": [["Cu", "4c", 0.25, 0.25, 0], ["P", "4e", 0, 0.0793, 0.25], ["O", "8f", 0.0271, 0.2327, 0.0764], ["O", "8f", 0.1772, 0.0626, 0.7942]], "relaxed_in": "r²SCAN", "before_relaxation": {"source": "a calculated one from the Alexandria database", "space_group": "C2/c", "cell": {"a": 7.563, "b": 5.869, "c": 7.228, "beta": 98.48}, "sites": [["Cu", "4c", 0.25, 0.25, 0], ["P", "4e", 0, 0.0761, 0.25], ["O", "8f", 0.029, 0.227, 0.0795], ["O", "8f", 0.1766, 0.0617, 0.7966]]}}, "notes_on_the_results": {"notes": ["Through its 4 O, Cu shares corners with 4 P. Through its 4 O, P shares corners with 4 Cu.", "Another structure of this formula, one from the Materials Project in space group P2_1/c, lies 15 meV per atom above the crystal.", "The relaxed crystal is itself among the listed phases, one built by analogy with a form of AuPO₄.", "No lower state came from starting with parallel or opposed spins.", "The band gap is direct, at the zone-boundary point k = (1, 0, 0). Here k is in the reciprocal axes of the conventional cell."]}, "run_times": {"relaxation_and_ground_state": ["The learned potential PET-MAD, first guess at the structure, which DFT may not use (12 atoms): 14 s on 4 vCPUs (AMD EPYC).", "r²SCAN single point, 3 runs (12 atoms): from 4 s (96 k-points, light settings) to 9 s (256 k-points) on 4 vCPUs (AMD EPYC), summing to 20 s.", "r²SCAN single point (12 atoms, 96 k-points, spin-polarised, light settings): 4 s on 16 vCPUs (Intel Xeon).", "r²SCAN relaxation (12 atoms, 128 k-points, 6 steps): 8 s on 16 vCPUs (Intel Xeon).", "r²SCAN single point with band energies (12 atoms, 192 k-points, bands at 234 k-points): 11 s on 16 vCPUs (Intel Xeon).", "r²SCAN single point with band energies (12 atoms, 192 k-points, bands at 15 k-points): 7 s on 4 vCPUs (AMD EPYC).", "Together these used 8.9 vCPU-minutes."]}}